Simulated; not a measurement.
{"formula": "Sb2S3", "space_group": "Pnma", "property": "quasiparticle band gap", "method": {"name": "G₀W₀ from r²SCAN, without phonons or spin–orbit coupling, but for the values that name the coupling", "program": "our DFT code", "known_error": "In our tests on 16 semiconductors with heavy atoms, none an oxide, G₀W₀ from r²SCAN missed the measured band gap by 0.2 eV on average without spin–orbit coupling, and by 0.13 with it."}, "notes": ["For the gap with spin–orbit coupling, each band edge is moved as the coupling moves it in r²SCAN.", "Our DFT code gives the quasiparticle levels, and our own scripts extrapolate them in plane waves and k-points and interpolate them onto a denser mesh of k-points.", "Coordinates of k are in the reciprocal axes of the conventional cell."], "caution": "The crystal's structure or ground state is in some doubt; see the notes after the results.", "values": {"band_gap_eV": 1.92, "gap_type": "indirect", "valence_top_at": "Γ", "conduction_bottom_at": "zone-boundary point k = (0, 0, 0.5)", "least_direct_gap_eV": 2.05, "least_direct_gap_at": "Γ", "numerical_error_eV": 0.07, "quasiparticle_weight_at_valence_top": 0.76, "quasiparticle_weight_at_conduction_bottom": 0.78, "gap_between_the_same_states_in_r²SCAN_eV": 1.5, "gap_between_the_same_states_with_bare_exchange_eV": 6.1, "band_gap_with_spin_orbit_eV": 1.86, "conduction_bottom_with_spin_orbit_at": "near k = (0, 0, 0.33)", "least_direct_gap_with_spin_orbit_eV": 1.93}, "measured": ["The measured band gap is 1.7 eV, at an unstated temperature, from the onset of absorption, on a thin single-crystal flake, taken here to be of the form with space group Pnma (Yang et al., Nature Communications, 2019).", "A measured gap includes the effects of vibrations and of spin–orbit coupling, which usually narrow it, and an optical one is lower again by the exciton's binding. Where the gap is indirect, a value that isn't said to be direct or indirect may be the lowest direct gap.", "Measured: band gap 1.7 eV (orthorhombic stibnite, single crystal, optical absorption).", "Measured: band gap 1.72 eV (stibnite).", "Measured: band gap 1.78 eV (298 K, direct).", "Measured: smallest direct gap 1.72 eV (single crystal, optical absorption).", "Measured: smallest direct gap 1.72 eV (single crystal, direct, optical absorption)."], "structure": {"cell": {"a": 11.472, "b": 3.841, "c": 11.215}, "sites": [["Sb", "4c", 0.029, 0.25, 0.1734], ["Sb", "4c", 0.3525, 0.25, 0.9652], ["S", "4c", 0.0496, 0.25, 0.6224], ["S", "4c", 0.2048, 0.25, 0.3092], ["S", "4c", 0.376, 0.25, 0.5607]], "relaxed_in": "r²SCAN+rVV10", "starting_structure": "a measured one from the Crystallography Open Database"}, "ground_state": {"method": "r²SCAN+rVV10", "program": "our DFT code", "energy_above_hull_meV_per_atom": 0, "band_gap_eV": 1.47, "band_gap_with_spin_orbit_eV": 1.42, "magnetic_order": "none"}, "notes_on_the_results": {"notes": ["G₀W₀ starts from r²SCAN without rVV10, whose gap on this structure is 1.50 eV.", "At their nearest, the two edges' k-points lie 0.28 Å⁻¹ apart.", "On 12 k-points, with the screening and the empty bands cut off at 100 eV, G₀W₀'s gap is an unconverged 1.76 eV. Extrapolating the mesh, from 4 and 12 points, changes that by +0.01 eV. Extrapolating the basis, by runs with harder PAW files and cutoffs of up to 260 eV on a coarser mesh, and by a remainder that is fitted to higher cutoffs in small cells, changes it by +0.15 eV. An edge lies between the mesh's points, where the correction is interpolated. The numerical error is about ±0.07 eV, mostly from the basis.", "The remaining notes are on the crystal's structure and ground state.", "Only estimates put some other structures of this formula higher, so one may still be lower. They rest partly on a stored DFT result in ABINIT's r²SCAN, shifted by a fit to the scale of our DFT code's r²SCAN+rVV10, and partly on a structure that a learned potential relaxed, and DFT didn't."]}, "run_times": {"this_property": ["Our DFT code, G₀W₀@r²SCAN quasiparticle energies with their ground state, 3 runs (20 atoms): from 31 s (2 k-points, 1,218 bands, 100 eV screening cutoff) to 49 s (2 k-points, 1,327 bands, 105 eV screening cutoff) on 4 vCPUs (Intel Xeon), summing to 2.1 min.", "Our DFT code, G₀W₀@r²SCAN quasiparticle energies with their ground state, 2 runs (20 atoms): 41 s (2 k-points, 2,498 bands, 165 eV screening cutoff) and 56 s (12 k-points, 1,218 bands, 100 eV screening cutoff) on 16 vCPUs.", "Our DFT code, G₀W₀@r²SCAN quasiparticle energies with their ground state (20 atoms, 2 k-points, 4,824 bands, 260 eV screening cutoff): 58 s on 60 vCPUs (AMD EPYC).", "Our DFT code, r²SCAN+rVV10 single point with band energies, 2 runs (20 atoms, 20 k-points): 10 s (bands at 4 k-points) and 13 s (bands at 1 k-point) on 4 vCPUs (Intel Xeon).", "Our DFT code, r²SCAN single point, 2 runs (20 atoms): 10 s (20 k-points) and 14 s (90 k-points) on 4 vCPUs.", "Our DFT code, r²SCAN single point with band energies, 6 runs (20 atoms, 20 k-points): from 12 s (bands at 1 k-point) to 35 s (bands at 16 k-points) on 4 vCPUs, summing to 2.1 min.", "Our DFT code, r²SCAN+SOC single point with band energies (20 atoms, 20 k-points, with a search for the band edges over many further k-points): 22 s on 16 vCPUs (AMD EPYC).", "Together these used 1.8 vCPU-hours."]}}